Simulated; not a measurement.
{"formula": "LiTlPbCl4", "space_group": "P2_1/m", "property": "refractive index and optical absorption", "method": {"name": "r²SCAN+rVV10 by independent particles, moved to HSE06's gap, without excitons, local fields, phonons or spin–orbit coupling", "program": "dft", "known_error": "In our tests on 54 crystals with direct gaps over 1.2 eV, it missed the refractive index measured below the gap by 3% on average, while Abbe numbers were about a quarter too high, and absorption near the edge was often only half the measured."}, "notes": ["If p, d or f levels of Tl and Pb form a band edge, spin–orbit coupling mixes them, which can brighten a weak or forbidden transition, though not one that parity forbids, and can shrink the spread between polarisations.", "The onsets share the error of HSE06's gap. In our tests on ten halides of Tl or Pb, HSE06 without spin–orbit coupling missed the measured gap by 0.3 eV on average, either way.", "If this is a halide perovskite, its gap with the coupling is far too narrow: in our tests by 0.5 eV with germanium, and in static cubic cells by 1.1 to 2.1 with tin and 1.5 with lead.", "Coordinates of k are in the reciprocal axes of the conventional cell.", "The remaining notes are on the crystal's structure and ground state.", "Without spin–orbit coupling, the gap in r²SCAN+rVV10 of a halide of Tl or Pb is typically about 10% too narrow.", "With spin–orbit coupling a gap in r²SCAN+rVV10 is usually too narrow, so it needn't be nearer the real one than the gap without."], "caution": "Some of these results are doubtful; see the notes after them.", "values": {"refractive_index_at_long_wavelengths": 2.01, "electronic_permittivity": 4.04, "refractive_index_at_589_nm": 2.08, "refractive_index_at_589_nm_by_polarisation": {"along b": 2.03, "nearly perpendicular to the bc plane": 2.06, "at 4° from c": 2.13}, "birefringence_at_long_wavelengths": 0.097, "birefringence_at_589_nm": 0.106, "abbe_number": 22, "onset_of_direct_absorption_at_1_per_μm_eV": 4.62, "onset_above_band_gap_eV": 0.13, "onset_of_direct_absorption_at_10_per_μm_eV": 4.9, "direct_absorption_at_589_nm_per_μm": 0, "efficiency_of_an_ideal_solar_cell_0.5_μm_thick_by_direct_absorption_percent": 0.0}, "structure": {"cell": {"a": 6.681, "b": 6.752, "c": 8.618, "beta": 109.24}, "sites": [["Li", "2e", 0.2182, 0.25, 0.3044], ["Tl", "2e", 0.735, 0.25, 0.9349], ["Pb", "2e", 0.7715, 0.25, 0.4433], ["Cl", "2e", 0.4209, 0.25, 0.1364], ["Cl", "2e", 0.4249, 0.25, 0.5781], ["Cl", "4f", 0.0189, 0.0055, 0.7295]], "relaxed_in": "r²SCAN+rVV10", "starting_structure": "a calculated one from the Alexandria database"}, "ground_state": {"method": "r²SCAN+rVV10", "program": "dft", "energy_above_hull_meV_per_atom": 51, "magnetic_order": "none"}, "notes_on_the_results": {"notes": ["Every transition is moved up by 0.56 eV, which makes the least direct gap 4.56 eV, as in HSE06. The band gap in HSE06 is 4.49 eV, and without phonons nothing is absorbed between the two.", "The transition across r²SCAN+rVV10's least direct gap, at a point near k = (0.5, 0.25, 0), is weak: its Kane energy 2|p|²/m is 0.81 eV, as a mean over polarisations. The first transition at that point whose mean Kane energy is 1 eV or more lies 0.47 eV higher.", "Some polarisation reaches 1 per μm at 4.57 eV, and at 4.76 eV all of them do, a spread of 0.19 eV. The first polarisation lies along b and the last nearly perpendicular to the bc plane, 90° apart.", "Up to 12 eV, the mean ε₂, smoothed by 0.1 eV, has a peak of 8.0 at 6.5 eV.", "Spin–orbit coupling, which is left out, narrows the least direct gap by 0.58 eV, and may move the onsets by as much."]}, "run_times": {"this_property": ["HSE06 single point with band energies (14 atoms, 20 k-points, bands at 12 k-points): 26 s on 16 vCPUs (Intel Xeon).", "r²SCAN+rVV10 single point with independent-particle optics (14 atoms, 48 k-points, 24-point k-mesh for the optics, 125 bands, k·p interpolation between the k-points): 96 s on 4 vCPUs (Intel Xeon).", "r²SCAN+rVV10 single point with independent-particle optics (14 atoms, 48 k-points, 1 k-point for the optics, 34 empty bands): 40 s on 4 vCPUs (Intel Xeon).", "Together these used 16 vCPU-minutes."]}}